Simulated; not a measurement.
{"material": "amorphous La₄₃Al₃₇Hf₂₀ oxide", "family": "amorphous high-κ oxides", "design": {"base": "La", "second": "Hf", "second_percent": 20, "third": "Al", "third_percent": 37, "fourth": null, "fourth_percent": 0, "nitrogen": 0}, "nominal_atomic_percent": {"Al": 14.23, "Hf": 7.69, "La": 16.54, "O": 61.54}, "method": "The learned potential PET-MAD-S 1.6 cooled 6 melts of about 98 atoms (starting temperature 3600 to 4400 K) at 79 to 97 K/ps, with its pressure corrected to DFT's, to 45% of their starting temperature, and then to 300 K in a few ps. r²SCAN+rVV10 then relaxed each glass's atoms and volume at 0 K. Springs kept the hot anions from pairing. So fast a quench leaves more disorder than a real glass has, and the composition may really crystallise or unmix. VASP then calculated the cells in r²SCAN+rVV10 at one k-point, without spin. A cell counts as relaxed if no force is over 0.15 eV/Å. A learned potential proposes how the ions follow a strain or a field, and directions in which it slides are pinned. That can leave one cell's modulus a fifth too high. The moduli are Voigt's averages, an upper bound. Neighbours are counted within 1.32 times the cation's usual distance to its three nearest anions, and their means are over the cations. The mean bond length averages each kind of bond's median. The formation energy is from the elements' crystals and molecules, whose runs had their own cutoff and k-meshes, with no correction. The electrons' responses are plain r²SCAN's. The spectrum is of independent electrons on a finer mesh, with the empty bands raised by HSE06's shift. Tauc's line is fitted where α is 30,000 to 200,000 per cm, and no gap is given where it ends well below the cells' lowest transitions. The index is at 633 nm, from ε∞ in a finite field, with that spectrum's dispersion.", "check_against_measurements": {"summary": "Against measurements on dense films and bulk glasses of oxides and oxynitrides, this method's mean error, and its root-mean-square error in a change, were: density 1% low and 5% (45 cases); Young's modulus 18% low and 21% (29 cases); index 1% high and 3% (34 cases); dielectric constant κ 3% low and 37% (76 cases); Tauc gap 13% low and 23% (31 cases, and 1 with no value). Over amorphous materials of all sorts, they were 1% high and 2% for 50 bond lengths, and 1% high and 13% for 53 coordination numbers. No formation energy or thermal conductivity was compared.", "properties": {"density": {"bar": "met", "least_change_taken_as_resolved": "12%"}, "Young's modulus": {"bar": "missed, with an error in a change of 21% (23% among films), against a bar of 11% and 64% for predicting no change", "least_change_taken_as_resolved": "26%"}, "refractive index": {"bar": "missed, with an error in a change of 4.1% among films, against a bar of 3.5% and 19% for predicting no change", "least_change_taken_as_resolved": "7%"}, "dielectric constant κ": {"bar": "missed, with an error in a change of 37% (45% among films), against a bar of 15% and 90% for predicting no change", "least_change_taken_as_resolved": "57%"}, "Tauc gap": {"bar": "missed, with an error in a change of 23%, against a bar of 9% and 39% for predicting no change", "least_change_taken_as_resolved": "26%"}, "mean bond length": {"bar": "missed, with an error in a change of 2.7% among films, against a bar of 2% and 22% for predicting no change", "least_change_taken_as_resolved": "4%"}, "mean coordination number": {"bar": "missed, with an error in a change of 13% (15% among films), against a bar of 10% and 69% for predicting no change", "least_change_taken_as_resolved": "17%"}}}, "known_limit": "In the comparison with measurements, five of nine films with much La or Zr had a calculated κ of 1.6 to 1.8 times the measured one, though two of LaLuO₃ had a third too little. So a rise in κ that comes from adding either may not be real.", "density_g_per_cm3": {"mean": 5.914, "standard_error": 0.041, "cells": 6}, "youngs_modulus_gpa": {"mean": 92.646, "standard_error": 5.509, "cells": 6}, "refractive_index": {"mean": 1.928, "standard_error": 0.009, "cells": 4}, "static_dielectric_constant": {"mean": 17.92, "standard_error": 0.199, "cells": 4}, "tauc_gap_ev": {"mean": 5.593, "standard_error": 0.063, "cells": 4}, "mean_coordination": {"mean": 5.749, "standard_error": 0.048, "cells": 6}, "mean_bond_length_angstrom": {"mean": 2.219, "standard_error": 0.007, "cells": 6}, "formation_energy_ev_per_atom": {"mean": -3.57, "standard_error": 0.007, "cells": 6}, "reuss_lower_bound_on_youngs_modulus_gpa": 71.792, "neighbours": {"Al": {"O": {"number": 4.19, "median_distance_angstrom": 1.771}}, "Hf": {"O": {"number": 5.889, "median_distance_angstrom": 2.087}}, "La": {"O": {"number": 7.02, "median_distance_angstrom": 2.499}}, "O": {"Al": {"number": 0.97, "median_distance_angstrom": 1.771}, "Hf": {"number": 0.73, "median_distance_angstrom": 2.087}, "La": {"number": 1.895, "median_distance_angstrom": 2.499}}}, "spectrum": {"note": "Near and below the gap it includes the defect states that so fast a quench leaves.", "photon_energy_ev": [4.6, 5.1, 5.6, 6.1, 6.6, 7.1, 7.6, 8.1, 8.6], "epsilon_2": [0.0, 0.003, 0.061, 0.31, 1.057, 2.319, 3.319, 3.711, 4.055]}, "notes_on_the_results": {"remarks": ["HSE06's highest filled and lowest empty levels at Γ, which may be a defect's, lie 5.21, 4.86, 5.37, 5.18 eV apart in the cells. It puts the six levels on each side of the gap 1.20 eV further apart, on average, than r²SCAN does.", "Tauc's line is fitted to the cells' mean r²SCAN spectrum of independent electrons, raised by that much, where α is 30,000 to 200,000 cm⁻¹. α first reaches 10,000 cm⁻¹ at 5.70 eV and 100,000 cm⁻¹ at 6.45 eV.", "The cells' own indices are 1.913, 1.922, 1.920, 1.954, and those cells' mean density is 5.893 g/cm³."]}, "run_times": ["melt and quench on the learned potential PET-MAD-S 1.6 (with VASP's single points, to correct its pressure), 6 runs (96 to 101 atoms): 3,624 to 7,517 s each on 4 vCPUs (Intel Xeon).", "r²SCAN+rVV10 relaxation in VASP, 6 runs (96 to 101 atoms): 331 to 1,285 s each on 16 vCPUs (AMD EPYC, Intel Xeon).", "r²SCAN response to a field in VASP, 4 runs (96 to 99 atoms): 1,170 to 3,258 s each on 16 vCPUs (AMD EPYC, Intel Xeon).", "r²SCAN+rVV10 force constants in VASP, 4 runs (96 to 99 atoms): 701 to 1,203 s each on 16 vCPUs (AMD EPYC, Intel Xeon).", "r²SCAN+rVV10 elastic constants in VASP, 6 runs (96 to 101 atoms): 1,411 to 3,773 s each on 16 vCPUs (AMD EPYC, Intel Xeon).", "HSE06 levels in VASP, 4 runs (96 to 99 atoms): 182 to 437 s each on 16 vCPUs (AMD EPYC, Intel Xeon).", "r²SCAN optical spectrum in VASP, 4 runs (96 to 99 atoms): 857 to 1,467 s each on 16 vCPUs (AMD EPYC, Intel Xeon)."]}